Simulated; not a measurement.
{"formula": "C16H16BeN2O3", "space_group": "P-1", "property": "Bader charges", "method": {"name": "r²SCAN+rVV10, with Bader's analysis of the density", "program": "our DFT code", "known_error": "In our tests on over 100 crystals, our DFT code's and VASP's mean charges of an element differed by 0.01 e in the median, and by about 0.3 e at most, in perchlorates, where our DFT code's match a calculation with all the electrons."}, "notes": ["Sites are numbered by element in the order of the structure's list, and are given only where an element's atoms differ by 0.05 e or more.", "A Bader charge is not an oxidation state: in a salt it's usually smaller, and in an alloy it also counts how the atoms share the space.", "Our own script averages the atoms' charges, and gives any maximum of the density on a bond between two like atoms of a non-metal or metalloid to those atoms.", "The remaining notes are on the crystal's structure and ground state.", "In a crystal of molecules, the gap in r²SCAN+rVV10 was typically 35 to 45% narrower than by G₀W₀ in our tests."], "values": {"mean_charges_e": {"N": -1.43, "H": 0.13, "Be": 1.74, "C": 0.19, "O": -1.33}, "charges_of_unlike_sites_e": {"H1": 0.05, "H2": 0.03, "H3": 0.04, "H4": 0.13, "H5": 0.06, "H6": 0.04, "H7": 0.07, "H8": 0.05, "H9": 0.11, "H10": 0.05, "H11": 0.06, "H12": 0.05, "H13": 0.62, "H14": 0.09, "H15": 0.07, "H16": 0.62, "C1": -0.02, "C2": -0.02, "C3": 0.64, "C4": -0.06, "C5": 0.34, "C6": 0.33, "C7": -0.05, "C8": 0.71, "C9": -0.04, "C10": 0.65, "C11": -0.03, "C12": -0.06, "C13": 0.69, "C14": -0.04, "C15": -0.05, "C16": -0.04, "O1": -1.37, "O2": -1.37, "O3": -1.27}, "mean_basin_volumes_Å3": {"N": 13.0, "H": 5.9, "Be": 1.4, "C": 10.4, "O": 17.3}}, "structure": {"cell": {"a": 8.492, "b": 8.662, "c": 10.013, "alpha": 107.33, "beta": 92.21, "gamma": 96.75}, "sites": [["N", "2i", 0.0182, 0.2656, 0.4876], ["N", "2i", 0.2104, 0.0127, 0.4808], ["H", "2i", -0.0013, 0.6422, 0.2967], ["H", "2i", 0.011, 0.9326, 0.3419], ["H", "2i", 0.0719, 0.6764, 0.0683], ["H", "2i", 0.1643, 0.6601, 0.6095], ["H", "2i", 0.1854, 0.6564, 0.8389], ["H", "2i", 0.1777, 0.6593, 0.3983], ["H", "2i", 0.1866, 0.8665, 0.2728], ["H", "2i", 0.2018, 0.25, 0.8971], ["H", "2i", 0.3169, 0.8503, 0.5593], ["H", "2i", 0.3289, 0.5873, 0.0167], ["H", "2i", 0.3619, 0.2051, 0.0887], ["H", "2i", 0.3508, 0.8842, 0.0375], ["H", "2i", 0.3919, 0.525, 0.6106], ["H", "2i", 0.4763, 0.9163, 0.7656], ["H", "2i", 0.4811, 0.4934, 0.1837], ["H", "2i", 0.4753, 0.3281, 0.3742], ["Be", "2i", 0.2072, 0.2105, 0.4814], ["C", "2i", -0.0031, 0.3012, 0.0156], ["C", "2i", 0.0235, 0.2863, 0.2529], ["C", "2i", 0.0468, 0.7, 0.6174], ["C", "2i", 0.0658, 0.6867, 0.8573], ["C", "2i", 0.0731, 0.7196, 0.3896], ["C", "2i", 0.1186, 0.8846, 0.3656], ["C", "2i", 0.1513, 0.2609, 0.9969], ["C", "2i", 0.1813, 0.2483, 0.2349], ["C", "2i", 0.2423, 0.2353, 0.1039], ["C", "2i", 0.3043, 0.9768, 0.5685], ["C", "2i", 0.3994, 0.0978, 0.6816], ["C", "2i", 0.4054, 0.6767, 0.1004], ["C", "2i", 0.4071, 0.2673, 0.6968], ["C", "2i", 0.4176, 0.8429, 0.1117], ["C", "2i", 0.4864, 0.0461, 0.779], ["C", "2i", 0.4904, 0.6223, 0.194], ["O", "2i", 0.2684, 0.2282, 0.3375], ["O", "2i", 0.3213, 0.3212, 0.6129], ["O", "2i", 0.4099, 0.6406, 0.6173]], "relaxed_in": "r²SCAN+rVV10", "starting_structure": "a measured one from the Crystallography Open Database"}, "ground_state": {"method": "r²SCAN+rVV10", "program": "our DFT code", "energy_above_hull_meV_per_atom": 178, "magnetic_order": "none"}, "notes_on_the_results": {"notes": ["The basins leave out 3% of the cell, where the density is under 0.001 electrons per bohr³."]}, "run_times": {"this_property": ["Our DFT code, r²SCAN+rVV10 single point with Bader charges (76 atoms, 72 k-points): 57 s on 16 vCPUs (AMD EPYC)."]}}